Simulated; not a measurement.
{"formula": "BaLaAgS3", "space_group": "Cmcm", "property": "electronic permittivity and Born charges", "method": {"name": "HSE06 perturbation theory, with the ions held, on the structure from r²SCAN+rVV10", "program": "dft", "known_error": "In our tests of HSE06 on 19 crystals without moments, the electronic permittivity was typically 2% from the measured one, and at worst 35% too low."}, "notes": ["The indices and the reflectance, at normal incidence, hold well below the gap and above the vibrations, and the polarisability is by Clausius and Mossotti's relation. A single permittivity is a mean over directions, and the single index and the reflectance follow from the mean electronic permittivity. The principal indices are listed lowest first, and the birefringence is their spread.", "Tensors have x along a and y in the plane of a and b, and a Born tensor is that of the atom at its site's listed position, with a row for each direction of the field. An element's sites are numbered in the structure's order.", "The structure's stability wasn't tested in HSE06.", "The remaining notes are on the crystal's structure and ground state.", "r²SCAN+rVV10 puts Cu's and Ag's filled d levels too high, so such a compound's gap is typically 0.6 to 1.1 eV too narrow, and can close."], "caution": "Some of these results are doubtful; see the notes after them.", "values": {"electronic_permittivity": 5.52, "refractive_index": 2.35, "principal_refractive_indices": [2.268, 2.367, 2.409], "birefringence": 0.141, "reflectance_below_the_gap": 0.162, "electronic_polarisability_Å3_per_formula_unit": 22.3, "electronic_permittivity_tensor": [[5.8, 0, 0], [0, 5.14, 0], [0, 0, 5.6]], "born_charges_e": [{"site": "Ag", "mean": 0.55, "tensor": [[0.63, 0, 0], [0, 0.55, 0], [0, 0, 0.48]]}, {"site": "Ba", "mean": 2.9, "tensor": [[2.74, 0, 0], [0, 3.4, 0], [0, 0, 2.56]]}, {"site": "La", "mean": 3.86, "tensor": [[4.52, 0, 0], [0, 2.66, -0.16], [0, -0.28, 4.41]]}, {"site": "S1", "mean": -2.44, "tensor": [[-2.28, 0, 0], [0, -2.06, 0], [0, 0, -2.97]]}, {"site": "S2", "mean": -2.44, "tensor": [[-2.8, 0, 0], [0, -2.27, 0.25], [0, 0.4, -2.24]]}]}, "structure": {"cell": {"a": 4.239, "b": 13.673, "c": 10.716}, "sites": [["Ag", "4c", 0, 0.4719, 0.25], ["Ba", "4c", 0, 0.7474, 0.25], ["La", "4a", 0, 0, 0], ["S", "4c", 0, 0.0796, 0.25], ["S", "8f", 0, 0.3615, 0.0614]], "relaxed_in": "r²SCAN+rVV10", "starting_structure": "a calculated one from the Open Quantum Materials Database"}, "ground_state": {"method": "r²SCAN+rVV10", "program": "dft", "energy_above_hull_meV_per_atom": 0, "magnetic_order": "none"}, "notes_on_the_results": {"notes": ["Those differ slightly, which adds to the error of any difference between the runs, and can by itself fail a check.", "The field's k-mesh was a little too coarse. So HSE06's response is corrected by two thirds of the change that r²SCAN shows from that mesh to a converged one, since HSE06's electronic permittivity changed by about that share in our tests. Uncorrected, the mean electronic permittivity is 5.46."]}, "run_times": {"this_property": ["HSE06 single point (12 atoms, 20 k-points): 13 s on 16 vCPUs (AMD EPYC).", "HSE06 DFPT permittivity and Born charges with their ground state (12 atoms, 20 k-points): 19 min on 16 vCPUs (Intel Xeon).", "r²SCAN DFPT permittivity and Born charges with their ground state (12 atoms, 20 k-points): 3.0 min on 4 vCPUs (Intel Xeon).", "r²SCAN DFPT permittivity and Born charges with their ground state (12 atoms, 81 k-points, further k-points of its own for the field's response): 28 s on 16 vCPUs (AMD EPYC).", "Together these used 5.5 vCPU-hours."]}}